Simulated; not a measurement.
{"formula": "GeSi", "space_group": "P-3m1", "property": "orbital make-up of the electronic states", "method": {"name": "r²SCAN, with Löwdin's projections of the states", "program": "our DFT code", "known_error": "In our tests on 61 crystals, our DFT code and VASP agreed within 0.05 eV on a centre and 1 point on a share nine times in ten, but another choice of orbitals often changes a share by 10 to 60% of itself, and typically moves a centre by 0.1 eV, or by 0.3 for an early metal's d and 0.7 for a metal's p."}, "notes": ["Our DFT code projects the states on free atoms' orbitals, made orthogonal by Löwdin's method, and our own script averages over energy, so counts and shares are approximate.", "A shell's centre is the mean energy of the middle 80% of its filled states, over all its element's atoms, and its marks are the means around their 10% and 90% points. Its count includes its share of the bonds, so a formally empty shell has one too.", "Energies are from the valence-band top, and states are counted down to −17 eV. A shell may have gaps between its marks, so its centre is a mean and needn't be a level. Weight in a distant band can pull a mark far out, and the centre too.", "The shares of the highest filled and the lowest empty state are means over any states that are degenerate with them. Those within 0.3 eV can differ, since a flatter band nearby can outweigh that state.", "The rest of the states lies in shells that aren't named, such as most elements' outer s, or in no orbital, as between the atoms."], "caution": "The crystal's structure or ground state is in some doubt; see the notes after the results.", "structure": {"cell": {"a": 3.908, "c": 6.463}, "sites": [["Ge", "2d", "1/3", "2/3", 0.0677], ["Si", "2d", "1/3", "2/3", 0.4413]], "relaxed_in": "r²SCAN", "starting_structure": "a calculated one from the Alexandria database"}, "values": {"filled_shells": {"Ge 4s": {"electrons_per_atom": 1.3, "centre_eV": -9.57, "lower_mark_eV": -12.4, "upper_mark_eV": -5.3}, "Ge 4p": {"electrons_per_atom": 2.7, "centre_eV": -3.97, "lower_mark_eV": -9.5, "upper_mark_eV": -1.5}, "Si 3p": {"electrons_per_atom": 2.8, "centre_eV": -4.19, "lower_mark_eV": -9.1, "upper_mark_eV": -1.9}}, "shares_within_0.3_eV_of_the_valence_band_top_percent": {"Ge 4p": 70, "Si 3p": 28, "the rest": 2}, "shares_within_0.3_eV_of_the_conduction_band_bottom_percent": {"Si 3p": 33, "Ge 4s": 22, "Ge 4p": 20, "the rest": 25}, "shares_of_the_highest_filled_state_percent": {"Ge 4p": 71, "Si 3p": 28, "the rest": 2}, "shares_of_the_lowest_empty_state_percent": {"Ge 4s": 33, "Si 3p": 29, "Ge 4p": 23, "the rest": 14}}, "ground_state": {"method": "r²SCAN", "program": "our DFT code", "energy_above_hull_meV_per_atom": 27, "magnetic_order": "none"}, "notes_on_the_results": {"notes": ["The remaining notes are on the crystal's structure and ground state.", "Another structure of this formula, one from the Materials Project in space group P2_1, lies 19 meV per atom below the crystal.", "In r²SCAN, a gap as narrow as this crystal's is often half the real one, or less."]}, "run_times": {"this_property": ["Our DFT code, r²SCAN single point with density of states (4 atoms, 405 k-points, 2,304-point k-mesh for the density of states): 13 s on 4 vCPUs (AMD EPYC)."]}}